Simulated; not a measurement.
{"formula": "BaGe2As2", "space_group": "P4_2mc", "property": "point defect", "of": {"defect": "P on As's site"}, "method": {"name": "r²SCAN+rVV10 supercell at one k-point, searched from several starting structures in PBEsol, corrected for its size, and set against HSE06's band edges", "program": "VASP 6.6.1, with our DFT code for the band edges and the permittivity, and pydefect 0.10.1 for the correction", "known_error": "This sort of defect wasn't checked systematically, but donors' levels deeper than 0.1 eV were 0.4 eV from measured ones on average, and anion vacancies' 0.6 eV; formation energies were 0.5 eV off for Schottky and Frenkel pairs, nearly all in halides, and a like calculation of neutral oxygen vacancies was 0.8 eV off."}, "notes": ["Charges from +2 to −2 were calculated, in a supercell of 60 atoms whose images lie 11.1 Å apart. There, at one mean-value k-point, away from Γ, VASP relaxed twelve defect structures with PBEsol, and then, with r²SCAN+rVV10, the best at each charge that the defect held. A relaxation stops, often at its first step in the second functional, once it is predicted to gain under 4 meV more in the first or 8 meV in the second, and that gain is counted. One that runs out of steps may have up to 50 meV left. The size correction (after Kumagai and Oba) uses a static permittivity of 17 to 21 by axis.", "An electron that might trap itself beside it wasn't sought. Only the nearest neighbours are listed, so longer bonds may be left out."], "caution": "The crystal's structure or ground state is in some doubt; see the notes after the results.", "values": {"host_band_gap_eV": 0.7, "stable_charges": [0], "transition_levels": [], "formation_energy_with_fermi_level_at_valence_band_top_eV": {"0": 0.06}, "formation_energy_with_fermi_level_in_mid_gap_eV": 0.06, "growth_for_these_energies": {"favours_the_defect": "most", "chemical_potentials_from_elements_at_0_K_eV": {"P": -0.2, "As": -0.18}, "in_equilibrium_with": ["solid BaGe₂P₂ from the Materials Project"]}}, "structure": {"cell": {"a": 7.815, "c": 8.663}, "sites": [["Ba", "2a", 0, 0, 0], ["Ba", "2c", 0, 0.5, 0.023], ["Ge", "4e", 0.1633, 0.5, 0.6076], ["Ge", "4e", 0.3346, 0.5, 0.3673], ["As", "8f", 0.2307, 0.2457, 0.7555]], "relaxed_in": "r²SCAN+rVV10", "starting_structure": "a measured one from the Crystallography Open Database"}, "ground_state": {"method": "r²SCAN+rVV10", "program": "our DFT code", "energy_above_hull_meV_per_atom": 0, "magnetic_order": "none"}, "notes_on_the_results": {"notes": ["Aligned by the mean electrostatic potential, HSE06's valence-band top lies 0.15 eV below r²SCAN+rVV10's, and its conduction-band bottom 0.23 eV above r²SCAN+rVV10's, whose gap is 0.32 eV with the supercell's settings. Unless it is said below, a deep level stays put while those edges move, so its depth changes by that edge's shift.", "The defect is neutral at every Fermi level, with no level in the gap.", "At a charge of 0, it has 2 Ge at 2.33 Å, where As had 2 Ge at 2.42 Å.", "The remaining notes are on the crystal's structure and ground state.", "In r²SCAN+rVV10, a gap as narrow as this crystal's is often half the real one, or less."]}, "run_times": {"this_property": ["Our DFT code, r²SCAN single point, 2 runs (20 atoms): 18 s (3×3×3 k-mesh) and 43 s (5×5×5 k-mesh) on 4 vCPUs (AMD EPYC).", "Our DFT code, r²SCAN single point with band energies, 2 runs (20 atoms, 48 k-points): 18 s (bands at 16 k-points) and 30 s (bands at 46 k-points) on 16 vCPUs (AMD EPYC).", "Our DFT code, r²SCAN single point with band energies (20 atoms, 32 k-points, bands at 4 k-points): 26 s on 4 vCPUs (AMD EPYC).", "Our DFT code, HSE06 single point with band energies (20 atoms, 32 k-points, bands at 1 k-point): 2.2 min on 32 vCPUs (AMD EPYC).", "Our DFT code, r²SCAN DFPT Γ-point phonons, permittivity and Born charges with their ground state (20 atoms, 5×5×5 k-mesh, further k-points of its own for the field's response): 7.5 min on 16 vCPUs (AMD EPYC).", "pydefect, finite-size charge corrections, 11 runs: 2 to 3 s each on 4 vCPUs, summing to 27 s.", "Its runs, timed or not, include those on the perfect crystal, and any on an element, but not those behind its hull of competing phases."]}}